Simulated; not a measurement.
{"formula": "AuSbS", "space_group": "P2_13", "property": "Mössbauer parameters", "of": {"nucleus": "121Sb"}, "method": {"name": "r²SCAN", "program": "dft", "known_error": "In our tests its isomer shifts missed 16 measured ones by 0.5 mm/s on average, and its quadrupole couplings missed 83 measured ones of various elements, three of them Sb's, by 10% in the median."}, "notes": ["The parameters are for atoms at rest. Velocities are for the γ ray of 37.13 keV. The coupling is eQVzz, for the ground level's tabulated quadrupole moment Q of −543 mb (Stone, IAEA, INDC(NDS)-0833, 2021).", "The isomer shift is against InSb, from the density at the nucleus by a straight line that is fitted to the measured shifts of 16 sites. In our tests that line put InSb itself at +0.47 mm/s, and not at zero. How well it ranks similar crystals hasn't been tested.", "Spin–orbit coupling is left out, which can move the gradients at and beside Au and Sb. In our tests it moved some heavy elements' by next to nothing, and Bi's in Bi₂Se₃ by over half."], "structure": {"cell": {"a": 6.512}, "sites": [["Au", "4a", 0.0053, 0.0053, 0.0053], ["Sb", "4a", 0.3836, 0.3836, 0.3836], ["S", "4a", 0.6012, 0.6012, 0.6012]], "relaxed_in": "r²SCAN", "starting_structure": "a calculated one from the Alexandria database"}, "values": {"sites": {"Sb": {"isomer_shift_mm_per_s": -3.3, "quadrupole_coupling_mm_per_s": -6.88, "Vzz_1e21_V_per_m2": 15.7, "asymmetry": 0, "Vzz_axis": "along ⟨111⟩ (towards a neighbouring S)"}}}, "ground_state": {"method": "r²SCAN", "program": "dft", "energy_above_hull_meV_per_atom": 103, "magnetic_order": "none"}, "notes_on_the_results": {"notes": ["By Löwdin's projections, Sb's valence shell holds 1.85 s and 2.96 p electrons, of which the p orbital along the axis of Vzz holds 0.79 electrons, and the two across it 1.09 each on average. These counts move charge from anions to cations, so they compare only between sites with like neighbours, and to about 0.03 electron. In our tests such counts followed large changes of a gradient, but not always those of about 10%. In a few test crystals an s electron was worth about −19 mm/s of shift, and a p electron +1."]}, "run_times": {"this_property": ["r²SCAN single point with electric field gradients, 2 runs (12 atoms): 35 s (432 k-points) and 54 s (686 k-points) on 4 vCPUs (Intel Xeon).", "r²SCAN single point (12 atoms, 432 k-points): 64 s on 4 vCPUs (Intel Xeon).", "Together these used 10 vCPU-minutes."]}}